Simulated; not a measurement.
{"material": "amorphous HfO₂", "defect": "Cu in place of Hf", "method": "These results are calculated by density functional theory, in the hybrid HSE06 unless a key names another functional. The film is modelled by 6 periodic cells, with no surface, which were chosen from 12 for a low energy and a wide gap. First the learned potential PET-MAD-S 1.6 quenched them from the melt at about 70 K/ps, with springs to keep hot anions from pairing. r²SCAN then aged each by keeping whichever of over 100 local disturbances lowered it, and r²SCAN+rVV10 relaxed it to zero stress. Plain r²SCAN then relaxed its atoms once more. Each site is a random Hf atom of a cell. The film only relaxes about the defect, and isn't melted or annealed with it, so an impurity that was there during growth may be bonded otherwise. Our plane-wave PAW DFT code relaxed each charge at fixed volume and spin, first in r²SCAN (500 eV) from distorted starts and from the neighbouring charges' structures, and then in HSE06 (450 eV) from the best of those, at Γ. Spin–orbit coupling and zero-point motion are left out. Charged cells have Kumagai and Oba's correction, and vertical levels that of Gake et al., both in our own code, with the film's dielectric constants from perturbation theory in r²SCAN, at Γ in one to three of its cells.", "known_error": "In our tests, mostly on vacancies, H and main-group guests in oxides and nitrides, a site's thermodynamic level in HSE06 moved by 0.05 eV in VASP at the same structures (root mean square), by 0.2 in a cell four times as large, and by 0.2 with 60% more starts, which moved a mean of six sites by 0.1. Most hardly moved, and a few by 1 eV or more. Those starts moved HSE06's vertical levels by 0.4 eV, and formation energies in both HSE06 and r²SCAN by 0.2, apart from two sites in Si₃N₄. Where we compared them, HSE06's gaps of such cells lay from about 1.5 eV under measured ones (SiO₂ and AlN) to about 1 over (Nb₂O₅), so whether a level near an edge is in a real film's gap isn't settled.", "check_against_measurements": "In HSE06, eleven vertical levels in amorphous oxides were 0.9 eV from measured absorption, photoemission and detrapping energies (root mean square), which misses our bar of 0.6, though an absorption also has the attraction that these leave out. The error in a change was 1.2 eV, against 2.1 for predicting none. HSE06's thermodynamic levels in two silicate glasses failed against redox potentials in melts: under 80% of pairs were in order, and changes were worse than predicting none. A melt compensates each charge and these cells don't, and the errors follow the defect's charge, by about 1 eV for each unit.", "definitions": "A level is the Fermi level at which two relaxed charges are equal in energy, whatever barrier lies between them. A vertical level keeps the atoms of its first charge, and has no attraction between electron and hole. Each method's edges are its own highest filled and lowest empty levels of the same cell with nothing added. They can be tail states, and they and the film's own traps can lie on the miscoordinated atoms that a fast quench leaves. U is the level at which a charge gains an electron less that at which it loses one. It is given only at sites where every carrier is on or beside the defect, and the spin on the Cu changes in both steps with no bond between anions made or broken, so its mean needn't be the difference of the mean levels. A carrier counts as spread if under about half of it lies in a sphere of 15 atoms' volume. So small a cell can't hold a shallow, hydrogen-like state. A state with no unpaired electron is spin-restricted. Each method has its own state of each charge, which is the lowest that it found, except that one with a spread carrier has to be 0.7 eV lower to count, and one with a carrier trapped elsewhere 0.5 eV. Charges that weren't tried can be lower, as the film itself can trap further carriers. A bond is any contact within 0.45 Å of the covalent radii's sum that no third atom bridges at over 80°. Formation energies have the Fermi level at the method's own valence edge, and exchange atoms with fcc Cu and hcp Hf. They leave out what the glass itself gained, where undoing the defect shows a gain. If the Cu held all the change, its formal valence would be the charge plus 4. An atom's spin or share is that in its Voronoi cell.", "charges_tried": ["0", "−1", "−2", "−3"], "site": "2 of 6", "place_angstrom": [4.11, 7.13, 1.28], "bonds_of_the_Hf_that_was_there_in_r2scan": "O at 2.03, O at 2.05, O at 2.05, O at 2.15, O at 2.20, O at 2.20, O at 2.35, O at 2.50 Å", "the_host_cells_atoms_by_number_of_bonds_in_r2scan": {"Hf": {"6": 9, "7": 20, "8": 6, "9": 1}, "O": {"2": 1, "3": 37, "4": 32, "5": 2}}, "structure_before_relaxing_made_from_the_r2scan_host": {"lattice_angstrom": [[10.716, 0.198, -0.135], [0.195, 10.856, 0.181], [-0.131, 0.181, 10.721]], "positions_angstrom": {"Hf1": [1.67, 3.96, 5.41], "Hf2": [6.84, 9.04, 3.73], "Hf3": [1.4, 0.49, 5.13], "Hf4": [10.37, 1.7, 2.47], "Hf5": [6.75, 5.89, 2.44], "Hf6": [5.94, 1.47, 8.75], "Hf7": [9.3, 11.17, 10.78], "Hf8": [10.06, 5.91, 7.61], "Hf9": [9.34, 3.9, 4.69], "Hf10": [2.89, 4.46, 9.14], "Hf11": [5.9, 4.32, 7.35], "Hf12": [5.94, 4.17, 10.67], "Hf13": [2.96, 1.64, 7.52], "Hf14": [10.06, 9.2, 4.92], "Hf15": [5.26, 6.97, 9.06], "Hf16": [3.14, 9.58, 9.57], "Hf17": [7.66, 6.71, 5.67], "Hf18": [6.6, 9.41, 0.5], "Hf19": [2.44, 4.19, 1.81], "Hf20": [4.82, 9.37, 6.46], "Hf21": [9.97, 4.2, 0.06], "Hf22": [1.61, 8.99, 2.24], "Hf23": [10.19, 6.52, 2.88], "Hf24": [7.77, 9.19, 8.01], "Hf25": [6.88, 1.93, 2.2], "Hf26": [0.23, 10.12, 8.13], "Hf27": [4.4, 6.13, 4.87], "Hf28": [2.0, 7.46, 6.84], "Hf29": [1.72, 1.21, 0.14], "Hf30": [8.98, 7.84, 10.76], "Hf31": [9.47, 2.66, 7.6], "Hf32": [4.57, 2.64, 4.63], "Hf33": [1.31, 6.86, 10.36], "Hf34": [4.22, 10.75, 2.73], "Hf35": [7.54, 0.67, 5.51], "O36": [5.91, 6.32, 6.53], "O37": [1.08, 9.46, 6.24], "O38": [8.3, 10.36, 4.19], "O39": [10.89, 7.74, 1.1], "O40": [1.42, 5.94, 8.25], "O41": [3.9, 3.96, 0.49], "O42": [8.36, 4.91, 6.44], "O43": [4.77, 8.72, 10.52], "O44": [1.63, 2.27, 1.87], "O45": [2.92, 12.92, 5.52], "O46": [9.86, 4.17, 8.78], "O47": [5.77, 6.01, 0.48], "O48": [3.08, 4.05, 3.8], "O49": [10.38, 2.18, 0.23], "O50": [2.34, 2.45, 9.4], "O51": [8.77, 2.79, 3.06], "O52": [10.02, 6.48, 9.68], "O53": [5.26, 10.09, 4.49], "O54": [4.22, 5.5, 7.98], "O55": [8.57, 6.46, 1.55], "O56": [6.48, 1.84, 4.32], "O57": [3.57, 8.38, 7.98], "O58": [6.67, 10.97, 7.29], "O59": [7.33, 10.84, 9.79], "O60": [0.13, 5.08, 4.43], "O61": [7.0, 8.8, 5.87], "O62": [0.42, 2.4, 4.34], "O63": [8.83, 2.14, 5.75], "O64": [1.35, 4.74, 10.56], "O65": [10.68, 10.97, 4.02], "O66": [6.36, 8.0, 1.96], "O67": [7.37, 2.75, 7.96], "O68": [8.59, 9.35, 1.06], "O69": [3.64, 8.67, 2.54], "O70": [2.53, 3.62, 7.25], "O71": [4.54, 1.8, 2.78], "O72": [8.55, 0.98, 1.52], "O73": [10.65, 4.05, 6.44], "O74": [2.51, 5.83, 5.66], "O75": [3.22, 0.0, 0.67], "O76": [6.55, 5.36, 8.98], "O77": [4.63, 5.95, 2.85], "O78": [8.79, 7.82, 4.11], "O79": [1.26, 8.44, 8.75], "O80": [4.18, 0.38, 8.78], "O81": [0.54, 10.55, 1.32], "O82": [3.32, 10.74, 6.54], "O83": [2.19, -0.24, 3.37], "O84": [8.21, 5.38, 3.88], "O85": [5.37, 4.34, 5.25], "O86": [2.31, 6.24, 1.68], "O87": [6.34, 3.89, 2.11], "O88": [6.27, 7.04, 4.18], "O89": [4.9, 2.24, 6.76], "O90": [5.87, 8.63, 8.04], "O91": [10.81, 4.87, 1.8], "O92": [6.27, 1.91, 0.17], "O93": [0.72, 1.14, 7.0], "O94": [8.09, 4.01, 0.23], "O95": [6.27, 10.57, 2.16], "O96": [10.72, 7.36, 6.23], "O97": [2.37, 8.43, 0.4], "O98": [3.75, 7.97, 5.53], "O99": [9.25, 10.14, 6.7], "O100": [8.51, 7.34, 7.49], "O101": [0.61, 8.02, 3.7], "O102": [9.55, 9.42, 9.36], "O103": [4.92, 3.32, 8.99], "O104": [7.22, 8.08, 9.89], "O105": [3.35, 6.57, 10.04], "O106": [1.63, 10.9, 9.43], "O107": [9.58, 1.03, 8.72], "Cu108": [4.11, 7.13, 1.28]}}, "gap_in_hse06_ev": 5.43, "gap_in_r2scan_ev": 4.33, "levels": [{"charges": "0/−1", "above_valence_edge_in_hse06_ev": 1.6, "below_conduction_edge_in_hse06_ev": 3.84, "above_valence_edge_in_r2scan_ev": 0.09}, {"charges": "−1/−2", "above_valence_edge_in_hse06_ev": 1.47, "below_conduction_edge_in_hse06_ev": 3.96, "above_valence_edge_in_r2scan_ev": 1.24}, {"charges": "−2/−3", "above_valence_edge_in_hse06_ev": 3.18, "below_conduction_edge_in_hse06_ev": 2.26, "above_valence_edge_in_r2scan_ev": 2.38}, {"charges": "0/−2", "above_valence_edge_in_hse06_ev": 1.53, "below_conduction_edge_in_hse06_ev": 3.9, "above_valence_edge_in_r2scan_ev": 0.66}], "vertical_levels": [{"from_charge": "0", "to_charge": "−1", "above_valence_edge_in_hse06_ev": 4.29, "below_conduction_edge_in_hse06_ev": 1.15}, {"from_charge": "−1", "to_charge": "−2", "above_valence_edge_in_hse06_ev": 2.8, "below_conduction_edge_in_hse06_ev": 2.63}, {"from_charge": "−2", "to_charge": "−3", "above_valence_edge_in_hse06_ev": 4.32, "below_conduction_edge_in_hse06_ev": 1.11}, {"from_charge": "−3", "to_charge": "−2", "above_valence_edge_in_hse06_ev": 2.07, "below_conduction_edge_in_hse06_ev": 3.36}], "u_by_charge_in_hse06_ev": {"−2": 1.71}, "states_in_hse06": [{"charge": "0", "unpaired_electrons": 1, "carriers": "on or beside the defect", "lowest_of_the_charges_tried_at_fermi_levels": "below 1.53 eV", "formation_energy_in_r2scan_ev": 10.99, "bonds_of_the_added_Cu": "O at 1.92, O at 1.97, O at 2.09, O at 2.09, O at 2.20, O at 2.29 Å", "new_bonds_between_anions": ["O77–O86 at 1.43 Å"], "atoms_with_most_spin": [{"atom": "Cu108", "spin": 0.76}], "other_minima": [{"uncorrected_energy_over_this_in_hse06_ev": 0.79, "unpaired_electrons": 1, "carriers": "some trapped elsewhere in the film"}, {"uncorrected_energy_over_this_in_hse06_ev": 0.99, "unpaired_electrons": 1, "carriers": "some trapped elsewhere in the film"}, {"uncorrected_energy_over_this_in_hse06_ev": 1.02, "unpaired_electrons": 1}, {"uncorrected_energy_over_this_in_hse06_ev": 1.3, "unpaired_electrons": 3, "carriers": "some trapped elsewhere in the film"}, {"uncorrected_energy_over_this_in_hse06_ev": 1.35, "unpaired_electrons": 3}, {"uncorrected_energy_over_this_in_hse06_ev": 1.63, "unpaired_electrons": 3}], "unpaired_electrons_tried_in_either_method": [1, 3], "starts": {"HSE06": 7, "r²SCAN": 26}, "largest_force_ev_per_angstrom": 0.018, "relaxed_positions_of_atoms_that_moved_over_0.15_angstrom": {"Hf2": [6.77, 8.87, 3.63], "Hf3": [1.53, 0.36, 5.01], "Hf5": [7.16, 5.67, 2.16], "Hf7": [9.17, 11.31, 10.62], "Hf11": [5.58, 4.31, 7.37], "Hf12": [5.76, 4.17, 10.68], "Hf14": [10.06, 9.02, 4.95], "Hf15": [5.25, 7.0, 9.22], "Hf17": [7.54, 6.49, 5.53], "Hf18": [6.62, 9.34, 0.63], "Hf19": [2.41, 4.02, 1.89], "Hf21": [9.93, 4.47, 0.2], "Hf22": [1.3, 9.26, 2.27], "Hf23": [10.64, 6.44, 2.96], "Hf27": [4.27, 6.03, 4.72], "Hf30": [8.95, 7.93, 11.02], "Hf31": [9.18, 2.89, 7.67], "Hf33": [1.31, 7.07, 10.34], "Hf34": [4.39, 10.74, 2.59], "Hf35": [7.56, 0.53, 5.44], "O36": [5.79, 6.16, 6.36], "O38": [8.36, 10.13, 4.19], "O43": [4.86, 8.78, 10.4], "O44": [1.77, 2.08, 1.94], "O46": [9.67, 4.35, 8.92], "O49": [10.47, 2.47, 0.26], "O50": [2.13, 2.56, 9.31], "O52": [9.98, 6.68, 9.71], "O53": [5.4, 10.17, 4.48], "O54": [4.1, 5.65, 8.1], "O55": [9.15, 6.11, 1.56], "O57": [3.54, 8.55, 7.96], "O58": [6.7, 10.82, 7.23], "O60": [0.09, 5.01, 4.6], "O61": [6.87, 8.51, 5.62], "O64": [1.31, 4.98, 10.7], "O65": [10.9, 10.83, 3.69], "O66": [7.4, 7.84, 1.79], "O67": [7.17, 2.84, 7.99], "O68": [8.76, 9.57, 0.98], "O69": [5.1, 8.83, 2.18], "O72": [8.6, 1.19, 1.38], "O73": [10.68, 3.94, 6.58], "O77": [3.34, 6.68, 2.81], "O78": [8.98, 7.51, 4.15], "O81": [0.45, 10.74, 1.15], "O82": [3.45, 10.75, 6.36], "O83": [2.47, -0.65, 3.3], "O84": [8.04, 5.12, 3.95], "O85": [5.24, 4.25, 5.25], "O86": [2.11, 6.07, 2.4], "O87": [6.12, 3.9, 2.15], "O88": [6.08, 6.77, 3.77], "O90": [5.93, 8.43, 7.94], "O91": [11.04, 4.53, 2.0], "O93": [0.93, 0.99, 6.87], "O94": [7.96, 4.25, 0.54], "O95": [6.5, 10.77, 2.11], "O97": [2.36, 8.59, 0.64], "O100": [8.46, 7.29, 7.33], "O103": [4.73, 3.3, 9.0], "O105": [3.3, 6.73, 10.21], "O107": [9.61, 1.18, 8.59], "Cu108": [4.23, 7.42, 1.21]}}, {"charge": "−1", "unpaired_electrons": 0, "carriers": "on or beside the defect", "formation_energy_in_r2scan_ev": 11.08, "correction_included_in_hse06_ev": 0.3, "bonds_of_the_added_Cu": "O at 1.79, O at 1.82, O at 1.85, O at 1.90, O at 2.43 Å", "other_minima": [{"uncorrected_energy_over_this_in_hse06_ev": 0.1, "unpaired_electrons": 2}], "unpaired_electrons_tried_in_either_method": [0, 2], "starts": {"HSE06": 2, "r²SCAN": 28}, "largest_force_ev_per_angstrom": 0.032, "relaxed_positions_of_atoms_that_moved_over_0.15_angstrom": {"Hf1": [1.59, 3.8, 5.44], "Hf3": [1.37, 0.45, 4.91], "Hf4": [10.35, 1.96, 2.4], "Hf5": [7.2, 5.69, 2.1], "Hf9": [9.11, 4.02, 4.76], "Hf12": [5.77, 4.12, 10.7], "Hf13": [2.91, 1.47, 7.56], "Hf14": [10.03, 9.22, 4.74], "Hf16": [3.58, 9.6, 9.19], "Hf17": [7.43, 6.77, 5.72], "Hf18": [6.76, 9.23, 0.54], "Hf20": [4.87, 8.85, 6.31], "Hf21": [10.0, 4.45, 0.09], "Hf22": [1.89, 9.0, 1.85], "Hf23": [10.97, 6.42, 2.77], "Hf26": [0.31, 10.16, 8.0], "Hf27": [3.97, 6.1, 4.32], "Hf28": [1.89, 7.39, 6.64], "Hf29": [1.69, 1.08, 0.07], "Hf30": [9.28, 7.98, 10.82], "Hf31": [9.33, 2.76, 7.69], "Hf33": [1.5, 7.01, 9.95], "O36": [5.9, 6.71, 7.01], "O37": [1.06, 9.48, 6.03], "O39": [11.35, 7.64, 0.88], "O40": [1.38, 5.85, 8.12], "O42": [8.21, 4.98, 6.48], "O43": [4.86, 8.6, 10.61], "O44": [1.77, 2.11, 1.82], "O45": [3.1, 12.64, 5.48], "O46": [9.78, 4.28, 8.84], "O49": [10.35, 2.34, 0.24], "O51": [8.72, 2.95, 3.08], "O52": [10.07, 6.58, 9.58], "O54": [4.14, 5.36, 7.88], "O55": [9.21, 6.4, 1.61], "O57": [3.57, 7.96, 7.91], "O58": [7.04, 11.17, 7.54], "O59": [7.35, 10.84, 9.98], "O60": [-0.07, 5.0, 4.42], "O61": [6.97, 9.03, 6.07], "O64": [1.35, 4.92, 10.64], "O65": [10.65, 11.11, 3.84], "O66": [6.92, 7.84, 2.06], "O67": [7.38, 2.89, 8.12], "O68": [8.8, 9.41, 1.08], "O69": [3.8, 8.42, 2.36], "O70": [2.51, 3.46, 7.17], "O71": [4.67, 1.72, 2.82], "O74": [2.29, 5.68, 5.52], "O75": [3.08, -0.13, 0.83], "O76": [6.42, 5.25, 9.06], "O77": [4.96, 5.95, 2.57], "O78": [8.56, 7.88, 4.35], "O79": [1.1, 8.36, 8.39], "O80": [4.28, 0.59, 9.01], "O81": [0.57, 10.5, 1.04], "O82": [3.63, 10.39, 7.02], "O83": [2.27, -0.51, 3.34], "O84": [7.77, 5.38, 4.01], "O85": [5.18, 4.61, 5.28], "O86": [2.23, 5.98, 2.67], "O88": [5.79, 7.39, 4.58], "O89": [5.04, 2.34, 6.73], "O90": [5.7, 8.97, 8.31], "O91": [11.0, 4.4, 1.89], "O92": [6.45, 1.99, 0.17], "O93": [0.92, 1.05, 6.85], "O94": [8.04, 4.5, 0.51], "O95": [6.27, 10.41, 2.14], "O96": [10.66, 7.31, 6.04], "O97": [2.48, 8.55, -0.08], "O98": [3.4, 7.84, 5.31], "O101": [0.54, 8.19, 3.43], "O104": [7.47, 8.05, 9.91], "O105": [3.38, 6.34, 9.97], "O106": [1.95, 10.86, 9.16], "O107": [9.79, 1.13, 8.72], "Cu108": [4.7, 7.19, 1.31]}}, {"charge": "−2", "unpaired_electrons": 1, "carriers": "on or beside the defect", "lowest_of_the_charges_tried_at_fermi_levels": "above 1.53 eV and below 3.18 eV", "formation_energy_in_r2scan_ev": 12.32, "correction_included_in_hse06_ev": 0.61, "bonds_of_the_added_Cu": "O at 1.89, O at 1.95, O at 1.99, O at 2.11 Å", "atoms_with_most_spin": [{"atom": "Cu108", "spin": 0.72}], "other_minima": [{"uncorrected_energy_over_this_in_hse06_ev": 0.1, "unpaired_electrons": 1}], "unpaired_electrons_tried_in_either_method": [1], "starts": {"HSE06": 2, "r²SCAN": 18}, "largest_force_ev_per_angstrom": 0.029, "relaxed_positions_of_atoms_that_moved_over_0.15_angstrom": {"Hf3": [1.51, 0.39, 5.04], "Hf4": [10.43, 1.98, 2.35], "Hf5": [6.59, 5.89, 2.44], "Hf7": [9.15, 11.27, 10.67], "Hf11": [5.72, 4.33, 7.36], "Hf15": [5.27, 6.99, 9.3], "Hf16": [3.15, 9.57, 9.74], "Hf18": [6.58, 9.27, 0.67], "Hf19": [2.55, 4.07, 1.84], "Hf21": [9.97, 4.4, 0.13], "Hf22": [1.23, 9.3, 2.32], "Hf23": [10.86, 6.31, 2.69], "Hf30": [8.91, 7.83, 11.05], "Hf31": [9.23, 2.86, 7.66], "Hf33": [1.36, 6.99, 10.43], "Hf34": [4.39, 10.73, 2.61], "O36": [5.82, 6.21, 6.38], "O39": [10.92, 7.93, 1.08], "O43": [4.9, 8.84, 10.32], "O44": [1.89, 2.08, 1.9], "O47": [5.97, 6.0, 0.48], "O49": [10.53, 2.4, 0.22], "O52": [10.0, 6.63, 9.73], "O53": [5.39, 10.21, 4.52], "O55": [9.22, 5.99, 1.5], "O57": [3.47, 8.61, 7.94], "O59": [7.2, 10.81, 9.88], "O64": [1.35, 4.89, 10.63], "O65": [10.93, 10.83, 3.68], "O66": [7.37, 7.79, 1.88], "O67": [7.23, 2.81, 8.01], "O68": [8.74, 9.51, 1.01], "O69": [5.04, 8.79, 2.19], "O72": [8.67, 1.15, 1.47], "O78": [8.74, 7.78, 4.28], "O79": [1.27, 8.51, 8.98], "O81": [0.48, 10.68, 1.08], "O82": [3.43, 10.78, 6.37], "O83": [2.48, -0.67, 3.33], "O84": [7.87, 5.26, 4.03], "O86": [2.03, 6.12, 2.02], "O88": [6.15, 7.13, 4.11], "O90": [5.88, 8.42, 7.97], "O91": [11.07, 4.29, 1.97], "O93": [0.87, 1.03, 6.88], "O94": [8.13, 3.86, 0.16], "O95": [6.52, 10.7, 2.17], "O97": [2.51, 8.49, 0.83], "O105": [3.3, 6.71, 10.1], "O107": [9.61, 1.17, 8.63], "Cu108": [3.73, 7.34, 1.82]}}, {"charge": "−3", "unpaired_electrons": 0, "carriers": "on or beside the defect", "lowest_of_the_charges_tried_at_fermi_levels": "above 3.18 eV", "formation_energy_in_r2scan_ev": 14.7, "correction_included_in_hse06_ev": 1.2, "bonds_of_the_added_Cu": "O at 1.98, O at 2.06, O at 2.08 Å", "unpaired_electrons_tried_in_either_method": [0, 2], "starts": {"HSE06": 1, "r²SCAN": 15}, "largest_force_ev_per_angstrom": 0.027, "relaxed_positions_of_atoms_that_moved_over_0.15_angstrom": {"Hf3": [1.5, 0.35, 5.04], "Hf4": [10.45, 2.03, 2.32], "Hf5": [6.52, 5.89, 2.43], "Hf7": [9.22, 11.26, 10.68], "Hf9": [9.19, 3.9, 4.75], "Hf11": [5.7, 4.33, 7.35], "Hf15": [5.24, 7.0, 9.29], "Hf16": [3.14, 9.53, 9.75], "Hf18": [6.6, 9.31, 0.68], "Hf19": [2.53, 4.07, 1.84], "Hf21": [9.95, 4.37, 0.1], "Hf22": [1.29, 9.23, 2.34], "Hf23": [10.77, 6.3, 2.72], "Hf30": [8.9, 7.82, 11.05], "Hf31": [9.21, 2.82, 7.66], "Hf33": [1.35, 6.96, 10.48], "Hf34": [4.42, 10.76, 2.62], "O36": [5.82, 6.21, 6.36], "O39": [10.88, 7.93, 1.11], "O43": [4.9, 8.83, 10.36], "O44": [1.9, 2.07, 1.89], "O47": [5.94, 6.0, 0.46], "O49": [10.55, 2.34, 0.14], "O53": [5.46, 10.3, 4.58], "O55": [9.2, 5.95, 1.46], "O57": [3.51, 8.55, 7.98], "O65": [10.94, 10.72, 3.75], "O66": [7.37, 7.78, 1.86], "O67": [7.22, 2.82, 8.01], "O68": [8.74, 9.51, 1.01], "O69": [5.18, 8.91, 2.26], "O72": [8.69, 1.19, 1.43], "O77": [4.51, 5.83, 2.83], "O78": [8.75, 7.77, 4.25], "O79": [1.27, 8.45, 8.94], "O81": [0.51, 10.68, 1.17], "O82": [3.42, 10.73, 6.41], "O83": [2.51, -0.64, 3.35], "O84": [7.85, 5.26, 4.02], "O85": [5.2, 4.26, 5.25], "O86": [1.83, 6.0, 2.02], "O88": [6.12, 7.15, 4.09], "O90": [5.9, 8.42, 7.97], "O91": [10.95, 4.15, 1.97], "O93": [0.9, 0.99, 6.91], "O94": [8.12, 3.82, 0.12], "O95": [6.57, 10.79, 2.17], "O97": [2.44, 8.48, 0.77], "Cu108": [3.85, 7.38, 1.8]}}]}